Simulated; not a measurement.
{"formula": "C8H13BaCoNO10", "space_group": "P-1", "property": "relaxed structure and formation energy", "method": {"name": "r²SCAN+U+rVV10 (U = 2.3 eV on Co)", "program": "dft", "known_error": "On molecular and organic crystals with hydrogen in our tests, none with a Hubbard U, it put 14 formation energies 0.1 eV per atom below their measured enthalpies, and made volumes 5% too small, on average. Its competing phases and elements may have used any of our builds. Put on one zero, their energies agreed within 0.13 meV per atom in nine of ten, but about one magnetic run in fifty ended in another state."}, "notes": ["The hull is built from a list of measured and predicted phases of these elements, in the same method. Most of those were relaxed by a learned potential and then loosely by DFT, which in a few left the potential's cell as it was.", "The energies of the metals with a U, and of O₂, F₂ and Cl₂, each have a shift that is fitted to measured formation enthalpies.", "The formation energy leaves out zero-point energy, which matters with so much hydrogen.", "An organic compound can lie far above the hull and still keep, since its bonds change only over high barriers.", "The groups are judged by their atoms' distances, and leave out bonds to metals.", "A label such as C1 counts that element's sites, in the structure's order.", "Our list of phases has no other structure of this formula, so none was compared.", "In our tests on oxides, the gap in r²SCAN with a U missed measured ones by 0.5 eV on average, and was about as often too wide as too narrow.", "r²SCAN+U+rVV10 can choose the wrong magnetic order, or give one to a crystal that really has none."], "caution": "Some of these results are doubtful; see the notes after them.", "values": {"formation_energy_eV_per_atom": -0.938, "energy_above_hull_meV_per_atom": 107, "band_gap_eV": 3.65, "gap_is_direct": false, "least_direct_gap_eV": 4.12, "density_g_per_cm3": 2.53, "volume_Å3_per_atom": 9.26, "magnetic_order": "ferromagnetic", "kind_of_order_is_decided_in_this_method": false, "net_moment_μB_per_formula_unit": 3.0, "covalent_groups_of_non_metals_per_formula_unit": {"C2H3O2": 1, "C6H6NO6": 1, "H2O": 2}, "dimensions_of_bonding": 3, "is_polar": false, "nearest_neighbours_Å": {"O–H": 0.97, "C–H": 1.09, "C–O": 1.24, "C–N": 1.47, "Co–O": 2.02, "Ba–O": 2.72}, "neighbours": {"Ba": "10 O at 2.72 to 3.02 Å", "Co": "6 O (4 at 2.02 to 2.07 and 2 at 2.63 to 2.69 Å) and 1 N at 2.23 Å", "C1, C3, C5 and C6": "2 O at 1.24 to 1.28 Å (121 to 124° apart) and 1 C at 1.50 to 1.52 Å", "C2": "3 H at 1.09 Å and 1 C at 1.50 Å", "C4, C7 and C8": "2 H at 1.09 to 1.10 Å (106 to 108° apart), 1 N at 1.47 Å and 1 C at 1.52 Å (N–C–C 112 to 114°)", "O1, O3 and O8": "1 C at 1.27 to 1.28 Å, 1 Co at 2.02 to 2.07 Å (C–O–Co 106 to 116°) and 1 Ba at 2.77 to 2.92 Å", "O2": "2 H at 0.97 and 0.98 Å (107° apart), 1 Co at 2.69 Å and 1 Ba at 2.87 Å", "O4": "1 C at 1.25 Å and 1 Co at 2.63 Å (C–O–Co 78°)", "O5": "2 H at 0.98 and 0.99 Å (106° apart) and 1 Ba at 3.01 Å", "O6": "1 C at 1.25 Å and 1 Ba at 2.82 Å", "O7": "1 C at 1.28 Å and 1 Co at 2.02 Å (C–O–Co 120°)", "O9 and O10": "1 C at 1.24 to 1.25 Å and 2 Ba at 2.72 to 3.02 Å", "N": "3 C at 1.47 Å and 1 Co at 2.23 Å", "H1": "1 O at 0.99 Å, facing 1 O at 1.75 Å (O–H···O 170°)", "H2": "1 O at 0.97 Å, facing 1 O at 2.21 Å (O–H···O 152°)", "H3 and H4": "1 O at 0.98 Å, facing 1 O at 1.76 to 1.85 Å (O–H···O 167 to 168°)", "H5, H6, H7, H8, H9, H10, H11, H12 and H13": "1 C at 1.09 to 1.10 Å"}, "shortest_distances_of_other_pairs_Å": {"Co–C": 2.67, "Ba–C": 3.26, "Ba–Co": 3.8}, "lowest_mixture_of_other_formulas": [{"formula": "H2O", "space_group": "R-3", "share_of_atoms": 0.353, "formation_energy_eV_per_atom": -1.085, "structure_is_from": "the Materials Project"}, {"formula": "(NH4)2CO3·H2O", "space_group": "Pnma", "share_of_atoms": 0.25, "formation_energy_eV_per_atom": -0.868, "structure_is_from": "OQMD"}, {"formula": "C", "share_of_atoms": 0.181}, {"formula": "BaCO3", "space_group": "Pnma", "share_of_atoms": 0.147, "formation_energy_eV_per_atom": -2.526, "structure_is_from": "the Materials Project"}, {"formula": "CoCO3", "space_group": "R-3c", "share_of_atoms": 0.049, "formation_energy_eV_per_atom": -1.506, "structure_is_from": "the Materials Project"}, {"formula": "Co", "share_of_atoms": 0.02}], "energy_above_that_mixture_meV_per_atom": 107}, "structure": {"cell": {"a": 9.278, "b": 9.501, "c": 9.546, "alpha": 61.59, "beta": 62.6, "gamma": 63.8}, "sites": [["Ba", "2i", 0.25, 0.1417, 0.0178], ["Co", "2i", 0.1844, 0.9244, 0.708], ["C", "2i", 0.0396, 0.7748, 0.3162], ["C", "2i", 0.1987, 0.6346, 0.2957], ["C", "2i", 0.2012, 0.5864, 0.9254], ["C", "2i", 0.3556, 0.5699, 0.7723], ["C", "2i", 0.3971, 0.8616, 0.3987], ["C", "2i", 0.4262, 0.8476, 0.8555], ["C", "2i", 0.4886, 0.2611, 0.4934], ["C", "2i", 0.4841, 0.2864, 0.2248], ["O", "2i", 0.0531, 0.9236, 0.2352], ["O", "2i", 0.0123, 0.1875, 0.3292], ["O", "2i", 0.1137, 0.733, 0.9275], ["O", "2i", 0.1008, 0.2524, 0.5914], ["O", "2i", 0.1304, 0.4321, 0.7366], ["O", "2i", 0.1653, 0.4568, 0.0387], ["O", "2i", 0.2678, 0.9668, 0.4595], ["O", "2i", 0.3044, 0.9688, 0.8098], ["O", "2i", 0.4386, 0.8591, 0.2561], ["O", "2i", 0.48, 0.8352, 0.9599], ["N", "2i", 0.422, 0.7146, 0.6857], ["H", "2i", 0.018, 0.4654, 0.8162], ["H", "2i", -0.0193, 0.294, 0.3408], ["H", "2i", 0.1148, 0.3842, 0.6755], ["H", "2i", 0.0922, 0.1089, 0.3922], ["H", "2i", 0.1743, 0.5141, 0.3763], ["H", "2i", 0.2511, 0.644, 0.1642], ["H", "2i", 0.2912, 0.6515, 0.3225], ["H", "2i", 0.3116, 0.5622, 0.6884], ["H", "2i", 0.3611, 0.2653, 0.3104], ["H", "2i", 0.3866, 0.2066, 0.5381], ["H", "2i", 0.4294, 0.3786, 0.5185], ["H", "2i", 0.451, 0.4517, 0.809], ["H", "2i", 0.457, 0.4073, 0.1272]], "relaxed_in": "r²SCAN+U+rVV10 (U = 2.3 eV on Co)", "before_relaxation": {"source": "a measured one from the Crystallography Open Database", "space_group": "P-1", "cell": {"a": 9.598, "b": 9.669, "c": 9.75, "alpha": 64.98, "beta": 60.78, "gamma": 64.62}, "sites": [["Ba", "2i", 0.2504, 0.1569, 0.0069], ["Co", "2i", 0.1905, 0.9126, 0.7295], ["C", "2i", 0.0319, 0.806, 0.2953], ["C", "2i", 0.1865, 0.6686, 0.2874], ["C", "2i", 0.2037, 0.5879, 0.912], ["C", "2i", 0.3659, 0.5732, 0.7634], ["C", "2i", 0.4026, 0.8345, 0.4231], ["C", "2i", 0.4294, 0.8527, 0.8568], ["C", "2i", 0.4822, 0.2569, 0.4839], ["C", "2i", 0.4869, 0.2852, 0.2182], ["O", "2i", 0.0477, 0.9451, 0.2148], ["O", "2i", 0.092, 0.1809, 0.3206], ["O", "2i", 0.1054, 0.7276, 0.9107], ["O", "2i", 0.1081, 0.2164, 0.6209], ["O", "2i", 0.1418, 0.4095, 0.7505], ["O", "2i", 0.1734, 0.4657, 0.0216], ["O", "2i", 0.2579, 0.9149, 0.4979], ["O", "2i", 0.305, 0.9599, 0.8254], ["O", "2i", 0.4547, 0.8314, 0.2802], ["O", "2i", 0.4854, 0.8553, 0.9467], ["N", "2i", 0.4247, 0.715, 0.6937], ["H", "2i", 0.0485, 0.459, 0.806], ["H", "2i", 0.095, 0.25, 0.348], ["H", "2i", 0.137, 0.363, 0.696], ["H", "2i", 0.138, 0.097, 0.377], ["H", "2i", 0.1612, 0.5808, 0.3814], ["H", "2i", 0.2271, 0.6373, 0.1902], ["H", "2i", 0.27, 0.6999, 0.2853], ["H", "2i", 0.3491, 0.5578, 0.6811], ["H", "2i", 0.3745, 0.2813, 0.2932], ["H", "2i", 0.4056, 0.1976, 0.5183], ["H", "2i", 0.4175, 0.3582, 0.5094], ["H", "2i", 0.4503, 0.4805, 0.7949], ["H", "2i", 0.4794, 0.384, 0.1324]]}}, "measured": ["The calculation began from the structure of COD 7215497 (Bulimestru et al., Journal of Materials Chemistry, 2010, doi:10.1039/c0jm01012j)."], "notes_on_the_results": {"notes": ["DFT reaches this structure both by itself and after a learned potential has taken the relaxation's first steps. No distortion of lower symmetry was looked for, except any that an order of spins or orbitals brings, so the crystal may be unstable against one.", "Another state ties with parallel spins, which are shown by convention.", "The lowest orders that were compared lie within 1 meV per magnetic atom of each other, so in this method the crystal would order only below about 10 K, if at all, unless other pairs of spins couple more strongly.", "The crystal's relaxation moved far from the starting structure.", "Its volume ends 8% smaller than in the measured structure from which it began.", "Through its 10 O, Ba shares faces with 1 Ba and 1 Co, and a corner with 1 Co. Through its 6 O and 1 N, Co shares a face with 1 Ba, and a corner with 1 Ba. That count leaves out C.", "The formation energy is relative to bcc Ba, Co's fitted energy, graphite, O₂'s fitted energy, N₂ molecules and H₂ molecules.", "The lowest calculated mixture of competing phases rests on the fitted energy of Co, with which that metal's compounds are usually off by 0.1 eV for each of its atoms, and seldom by over 0.3. Alloys and other metal-rich compounds of Co are left out in r²SCAN+U+rVV10, and one of them might lower the mixture.", "The magnetic order is undecided, since the lowest states are too close to rank with confidence.", "The gap depends on the order: in r²SCAN+U+rVV10 and on the same k-points, another state, with opposed spins and no net moment, has a gap that is 0.16 eV wider.", "Occupations of the d shells' natural orbitals, out of 1 for each spin, with U = 2.3 eV on Co: Co, majority 1.00 × 4, 0.99 and minority 0.99 × 2, 0.13, 0.08, 0.06.", "The electrons with a U may settle in several states, and this is the lowest that a search found in this cell.", "The band gap runs from the top of the valence bands at Γ in the majority spin to the bottom of the conduction bands at the zone-boundary point k = (0.5, 0.5, 0) in the other. The least direct gap within one spin lies at the zone-boundary point k = (0, 0.5, 0). Here k is in the reciprocal axes of the conventional cell."]}, "run_times": {"relaxation_and_ground_state": ["The learned potential PET-OMat, first guess at the structure, which DFT may not use (68 atoms): 45 s on 4 vCPUs (AMD EPYC).", "r²SCAN+U+rVV10 single point, 40 runs: from 12 s (68 atoms, 12 k-points, spin-polarised, light settings) to 3.5 min (68 atoms, 4×4×4 k-mesh, spin-polarised) on 16 vCPUs, summing to 33 min.", "r²SCAN+U+rVV10 search for the lowest filling of the orbitals, 3 runs (68 atoms, spin-polarised, light settings): from 65 s to 4.0 min (both of those: 8 k-points) on 16 vCPUs (Intel Xeon), summing to 7.7 min.", "r²SCAN+U+rVV10 relaxation, 6 runs (spin-polarised): from 38 s (68 atoms, 12 k-points, 2 steps) to 6.1 min (68 atoms, 3×3×3 k-mesh, 18 steps) on 16 vCPUs (Intel Xeon), summing to 16 min.", "r²SCAN+U+rVV10 single point with band energies, 2 runs (68 atoms, 4×4×4 k-mesh, spin-polarised): 2.8 min (bands at 119 k-points) and 3.1 min (bands at 52 k-points) on 16 vCPUs (Intel Xeon).", "Together these used 17 vCPU-hours."]}}